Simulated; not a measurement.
{"formula": "V4O3F9", "space_group": "P1", "property": "electric field gradients and quadrupole couplings", "method": {"name": "r²SCAN+U (U = 1 eV on V)", "program": "dft", "known_error": "In our tests on 74 crystals, none a known magnet or with a U, 83 quadrupole couplings lay typically 10% from the measured ones, but small ones can be far off, and in four salts with nearly degenerate d orbitals Fe's Mössbauer splittings were mostly 1.6 to 3 times too large."}, "notes": ["The gradients are for atoms at rest. Vzz is the tensor's principal value of largest size. A coupling is the size of eQVzz/h, for the isotope's tabulated quadrupole moment Q (Stone, IAEA, INDC(NDS)-0833, 2021). A site's number counts its element's sites in the structure's order.", "The gradients are those of the magnetic state, whose order, uneven filling of the orbitals or slight distortion can give a site a gradient or an asymmetry that the structure's symmetry forbids. Where it makes a site's atoms differ, the largest is given. An NQR line leaves out the hyperfine field of that order, which would split it.", "The remaining notes are on the crystal's structure and ground state.", "In our tests on five chlorides and bromides, the gap in r²SCAN with a U was up to 1.5 eV too narrow. We have tested no fluoride, whose gap may be several eV too narrow.", "r²SCAN+U can choose the wrong magnetic order, or give one to a crystal that really has none."], "caution": "The crystal's structure or ground state is in some doubt; see the notes after the results.", "values": {"sites": {"V1": {"Vzz_1e21_V_per_m2": -1.43, "asymmetry": 0.21, "Vzz_axis": "towards a neighbouring O", "isotope": "51V", "quadrupole_coupling_size_MHz": 1.8, "highest_NQR_line_MHz": 0.384}, "V2": {"Vzz_1e21_V_per_m2": 1.32, "asymmetry": 0.4, "Vzz_axis": "towards a neighbouring O", "isotope": "51V", "quadrupole_coupling_size_MHz": 1.66, "highest_NQR_line_MHz": 0.349}, "V3": {"Vzz_1e21_V_per_m2": -10.6, "asymmetry": 0.23, "Vzz_axis": "at 79° to its shortest bond (to F)", "isotope": "51V", "quadrupole_coupling_size_MHz": 13.4, "highest_NQR_line_MHz": 2.85}, "V4": {"Vzz_1e21_V_per_m2": 0.99, "asymmetry": 0.11, "Vzz_axis": "towards a neighbouring O", "isotope": "51V", "quadrupole_coupling_size_MHz": 1.25, "highest_NQR_line_MHz": 0.267}, "O1": {"Vzz_1e21_V_per_m2": -0.89, "asymmetry": 0.21, "isotope": "17O", "quadrupole_coupling_size_MHz": 0.552, "highest_NQR_line_MHz": 0.164}, "O2": {"Vzz_1e21_V_per_m2": -0.63, "asymmetry": 0.68, "isotope": "17O", "quadrupole_coupling_size_MHz": 0.389, "highest_NQR_line_MHz": 0.108}, "O3": {"Vzz_1e21_V_per_m2": -0.93, "asymmetry": 0.17, "isotope": "17O", "quadrupole_coupling_size_MHz": 0.574, "highest_NQR_line_MHz": 0.171}, "F1": {"Vzz_1e21_V_per_m2": 12.3, "asymmetry": 0.06}, "F2": {"Vzz_1e21_V_per_m2": 10.8, "asymmetry": 0.07}, "F3": {"Vzz_1e21_V_per_m2": 12.3, "asymmetry": 0.04}, "F4": {"Vzz_1e21_V_per_m2": 10.9, "asymmetry": 0.25}, "F5": {"Vzz_1e21_V_per_m2": 11.5, "asymmetry": 0.25}, "F6": {"Vzz_1e21_V_per_m2": 9.64, "asymmetry": 0.05}, "F7": {"Vzz_1e21_V_per_m2": 11.3, "asymmetry": 0.33}, "F8": {"Vzz_1e21_V_per_m2": 11.1, "asymmetry": 0.24}, "F9": {"Vzz_1e21_V_per_m2": 11.2, "asymmetry": 0.32}}}, "structure": {"cell": {"a": 5.102, "b": 5.323, "c": 7.399, "alpha": 92.54, "beta": 90.24, "gamma": 90.41}, "sites": [["V", "1a", 0, 0, 0], ["V", "1a", 0.0041, 0.0253, 0.5094], ["V", "1a", 0.4733, 0.4812, 0.0022], ["V", "1a", 0.5137, 0.5166, 0.4974], ["O", "1a", 0.1862, 0.2718, 0.5431], ["O", "1a", 0.251, 0.1877, 0.9661], ["O", "1a", 0.758, 0.7006, 0.4629], ["F", "1a", 0.0771, 0.9611, 0.2556], ["F", "1a", 0.1745, 0.6834, 0.9466], ["F", "1a", 0.2613, 0.7737, 0.5663], ["F", "1a", 0.3735, 0.4964, 0.2537], ["F", "1a", 0.5776, 0.4737, 0.7531], ["F", "1a", 0.6866, 0.7894, 0.0446], ["F", "1a", 0.6829, 0.196, 0.4457], ["F", "1a", 0.7679, 0.282, 0.0634], ["F", "1a", 0.8679, -0.0032, 0.7523]], "relaxed_in": "r²SCAN+U (U = 1 eV on V)", "starting_structure": "a calculated one from the Alexandria database"}, "ground_state": {"method": "r²SCAN+U", "program": "dft", "energy_above_hull_meV_per_atom": 16, "magnetic_order": "ferrimagnetic"}, "notes_on_the_results": {"notes": ["By Löwdin's projections, V1's d orbitals hold 3.08 electrons, and dxy + dx²−y² − (dxz + dyz)/2 − dz² is +0.29, with z along the axis of Vzz; V2's d orbitals hold 3.09 electrons, and dxy + dx²−y² − (dxz + dyz)/2 − dz² is +0.28, with z along the axis of Vzz; V3's d orbitals hold 3.05 electrons, and dxy + dx²−y² − (dxz + dyz)/2 − dz² is −0.67, with z along the axis of Vzz. These counts move charge from anions to cations, so they compare only between sites with like neighbours, and to about 0.03 electron. A positive imbalance makes Vzz more positive, but uneven p orbitals, which aren't counted, often outweigh it.", "The remaining notes are on the crystal's structure and ground state.", "Another structure of this formula, one from the Materials Project in space group P1 too but with its atoms arranged differently, lies 16 meV per atom below the crystal.", "The electrons with a U may settle in several states, and this is the lowest that a search found in this cell."]}, "run_times": {"this_property": ["r²SCAN+U single point with electric field gradients (16 atoms, 192 k-points, spin-polarised): 1.9 min on 16 vCPUs (Intel Xeon).", "r²SCAN+U single point (16 atoms, 192 k-points, spin-polarised): 2.8 min on 16 vCPUs (Intel Xeon).", "Together these used 77 vCPU-minutes."]}}